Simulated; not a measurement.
{"formula": "NaSrNpBr6", "space_group": "P-31c", "property": "magnetic ground state among collinear orders", "method": {"name": "r²SCAN+rVV10", "program": "dft", "known_error": "On compounds of Ce, Yb and the actinides in our tests, it told rightly whether a magnet has a net moment or is an antiferromagnet in 29 of 41, and gave moments to 30 of 43 that have no magnetic order."}, "notes": ["The moments are spins alone, and a site's is that within a sphere whose radius is about 0.4 of its atom's shortest bond.", "The values with spin–orbit coupling rest on a further run, with no atom moved and the spins started along c. All the others leave it out. A small change in an actinide's spin doesn't show that the coupling matters little.", "A partly filled 5f shell has several states in r²SCAN, and a calculation can end in one that is up to 0.1 eV per atom above the lowest, with another gap and another ranking of the magnetic orders.", "The moments on neptunium are the spins alone, without the orbital moment, which opposes the spin and is usually as large or larger. The real moments on neptunium, and their order, may be quite different, or they may vanish.", "r²SCAN puts the filled 5f levels of neptunium too high and the empty ones too low, so the real gap may be much wider than r²SCAN's, as it was by 1.5 to 2 eV in our tests of three dioxides.", "With spin–orbit coupling a gap in r²SCAN+rVV10 is usually too narrow, so it needn't be nearer the real one than the gap without."], "caution": "Some of these results are doubtful; see the notes after them.", "structure": {"cell": {"a": 7.354, "c": 13.174}, "sites": [["Na", "2c", "1/3", "2/3", 0.25], ["Sr", "2b", 0, 0, 0], ["Np", "2d", "2/3", "1/3", 0.25], ["Br", "12i", 0.0019, 0.348, 0.6261]], "relaxed_in": "r²SCAN+rVV10", "starting_structure": "a calculated one from the Alexandria database"}, "values": {"magnetic_order": "ferromagnetic", "kind_of_order_is_decided_in_this_method": false, "net_moment_μB_per_formula_unit": 4.0, "magnetisation_T": 0.15, "site_moments_μB": {"Np": 3.76}, "with_spin_orbit": {"sizes_of_spin_moments_μB": {"Np": 3.64}, "net_spin_moment_μB_per_formula_unit": 3.88}, "without_it_on_the_same_k_points": {"sizes_of_spin_moments_μB": {"Np": 3.76}, "net_spin_moment_μB_per_formula_unit": 4.0}, "list_of_orders_from_another_structure_or_filling": [{"order": "spins opposed in half of the Np–Np pairs at 7.33 Å and all at 7.82 Å", "energy_meV_per_magnetic_atom": -15.0}, {"order": "spins opposed in half of the Np–Np pairs at 7.33 Å and none at 7.82 Å", "energy_meV_per_magnetic_atom": -14.8}, {"order": "spins opposed in none of the Np–Np pairs at 7.33 Å and all at 7.82 Å", "energy_meV_per_magnetic_atom": -14.4}, {"order": "spins opposed in all of the Np–Np pairs at 7.33 Å and none at 7.82 Å", "energy_meV_per_magnetic_atom": -14.1}, {"order": "parallel spins", "energy_meV_per_magnetic_atom": 0}]}, "ground_state": {"method": "r²SCAN+rVV10", "program": "dft", "energy_above_hull_meV_per_atom": 58}, "notes_on_the_results": {"notes": ["By their coarse meshes of k-points, the list's energies can be several meV off.", "The runs in the list of orders had another structure, spin state or filling of the orbitals than the ground state, so their energies don't measure the coupling of its spins.", "The magnetic order is undecided, since the lowest states are too close to rank with confidence. One of them has opposed spins and no net moment, and the values are for another.", "This is the lowest state found from 14 collinear starts. The list's distances and energies, per Np, are from rougher runs with fewer k-points, on one structure close to the final one. With the two compared states relaxed and with the full k-points, the best other state lies within 0.1 meV per Np of it. The list leaves out further states, from −13.9 up.", "Parallel spins gain 610 meV per Np on leaving the crystal's symmetry, under which the electrons share a degenerate level's orbitals equally. That comes from filling some of those orbitals rather than others, together with the distortion, and mostly from the filling if the atoms hardly move.", "Spin–orbit coupling, which the search of orders leaves out, splits an f shell's levels by itself, so the real crystal may gain nothing by distorting.", "A distortion to a lower symmetry strains the crystal by up to 0.8% and shifts atoms by up to 0.03 Å, which is averaged out in the structure that is given."]}}